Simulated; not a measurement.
{"formula": "La5PS4", "space_group": "I4/mmm", "property": "Bader charges", "method": {"name": "r²SCAN+rVV10, with Bader's analysis of the density", "program": "our DFT code", "known_error": "In our tests on over 100 crystals, our DFT code's and VASP's mean charges of an element differed by 0.01 e in the median, and by about 0.3 e at most, in perchlorates, where our DFT code's match a calculation with all the electrons."}, "notes": ["A Bader charge is not an oxidation state: in a salt it's usually smaller, and in an alloy it also counts how the atoms share the space.", "Our own script averages the atoms' charges, and gives any maximum of the density on a bond between two like atoms of a non-metal or metalloid to those atoms.", "Electrons between the atoms, as in an electride, count as an atom's unless the density has a maximum there."], "structure": {"cell": {"a": 4.174, "c": 29.51}, "sites": [["La", "2a", 0, 0, 0], ["La", "4e", 0, 0, 0.2007], ["La", "4e", 0, 0, 0.4001], ["P", "2b", 0, 0, 0.5], ["S", "4e", 0, 0, 0.1008], ["S", "4e", 0, 0, 0.3]], "relaxed_in": "r²SCAN+rVV10", "starting_structure": "a calculated one from the Alexandria database"}, "values": {"mean_charges_e": {"La": 1.61, "P": -1.81, "S": -1.56}, "mean_basin_volumes_Å3": {"La": 22.5, "P": 31.0, "S": 28.4}}, "ground_state": {"method": "r²SCAN+rVV10", "program": "our DFT code", "energy_above_hull_meV_per_atom": 10, "magnetic_order": "none"}, "run_times": {"this_property": ["Our DFT code, r²SCAN+rVV10 single point with Bader charges (10 atoms, 400 k-points): 29 s on 4 vCPUs (AMD EPYC)."]}}